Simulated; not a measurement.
{"formula": "Ca4Ir7As6", "space_group": "Im-3m", "property": "electric field gradients and quadrupole couplings", "method": {"name": "r²SCAN", "program": "dft", "known_error": "These runs use's own PAW data, which differ from the ground state's."}, "notes": ["The gradients are for atoms at rest. Vzz is the tensor's principal value of largest size. A coupling is the size of eQVzz/h, for the isotope's tabulated quadrupole moment Q (Stone, IAEA, INDC(NDS)-0833, 2021). A site's number counts its element's sites in the structure's order.", "Spin–orbit coupling is left out, which can move the gradients at and beside Ir. In our tests it moved some heavy elements' by next to nothing, and Bi's in Bi₂Se₃ by over half."], "caution": "Some of these results are doubtful; see the notes after them.", "structure": {"cell": {"a": 8.341}, "sites": [["Ca", "8c", 0.25, 0.25, 0.25], ["Ir", "2a", 0, 0, 0], ["Ir", "12d", 0.25, 0, 0.5], ["As", "12e", 0.3213, 0, 0]], "relaxed_in": "r²SCAN", "starting_structure": "a guess, made by putting other elements into another crystal's structure, and relaxing or resizing it with learned potentials"}, "values": {"sites": {"Ca": {"Vzz_1e21_V_per_m2": 5.88, "asymmetry": 0.0, "isotope": "43Ca", "quadrupole_coupling_size_MHz": 5.8, "highest_NQR_line_MHz": 1.24}, "Ir1": {"Vzz_1e21_V_per_m2": 0.0}, "Ir2": {"Vzz_1e21_V_per_m2": 4.81, "asymmetry": 0.0, "Vzz_axis": "along ⟨100⟩", "isotope": "191Ir", "quadrupole_coupling_size_MHz": 94.9, "highest_NQR_line_MHz": 47.4}, "As": {"Vzz_1e21_V_per_m2": 3.1, "asymmetry": 0.0, "isotope": "75As", "quadrupole_coupling_size_MHz": 23.3, "highest_NQR_line_MHz": 11.7}}}, "ground_state": {"method": "r²SCAN", "program": "dft", "energy_above_hull_meV_per_atom": 8, "magnetic_order": "none"}, "notes_on_the_results": {"notes": ["By Löwdin's projections in the DFT code, Ir2's d orbitals hold 8.11 electrons, and dxy + dx²−y² − (dxz + dyz)/2 − dz² is +0.25, with z along the axis of Vzz. These counts move charge from anions to cations, so they compare only between sites with like neighbours, and to about 0.03 electron. A positive imbalance makes Vzz more positive, but uneven p orbitals, which aren't counted, often outweigh it.", "The gradient at Ir2 is less sure than the known error says.", "At Ca and As, a coarser mesh of k-points may change the gradient by up to a quarter, or by 0.04 × 10²¹ V/m² where it is small."]}, "run_times": {"this_property": ["r²SCAN single point with electric field gradients (17 atoms, 9×9×9 k-mesh): 54 s on 4 vCPUs (Intel Xeon).", "r²SCAN single point with electric field gradients on a coarser k-mesh as a check (17 atoms, 7×7×7 k-mesh): 43 s on 4 vCPUs (Intel Xeon).", "r²SCAN single point (17 atoms, 7×7×7 k-mesh): 27 s on 4 vCPUs (AMD EPYC).", "Together these used 8.3 vCPU-minutes."]}}